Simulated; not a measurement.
{"formula": "K3SiF7", "space_group": "P4/mbm", "property": "Seebeck coefficient against doping and temperature", "of": {"carriers": "holes"}, "method": {"name": "Boltzmann equation at a constant relaxation time, on r²SCAN's bands with spin–orbit coupling", "program": "The DFT code and BoltzTraP2 26.3.1", "known_error": "In our only tests with gaps over 1 eV in r²SCAN, on three oxides and TiCoSb, whose gaps reach 2.2 eV, it fell short of all 14 measured coefficients, typically by a third."}, "notes": ["BoltzTraP2 interpolated the bands from 41 k-points that symmetry leaves distinct, and misses further points near the edges by about 1 meV.", "Each mass is that of one parabolic band with as many holes and the same conductivity or Seebeck coefficient.", "The values without an axis are for grains of all orientations side by side.", "While one sign of carrier conducts, the coefficient depends on how the relaxation time changes with energy, and not on its length. The second set of values has scattering in proportion to the density of states, which in doped crystals missed measurements by more, nearly always falling short, and sometimes had the wrong sign.", "Doping only moves the Fermi level in the static crystal's bands, which is crude at 10²¹ per cm³. Phonon drag and polarons are left out, and whether the crystal can be so doped or so heated isn't calculated.", "The remaining notes are on the crystal's structure and ground state.", "The gap of a halide in r²SCAN is typically 25 to 35% too narrow, by our tests."], "caution": "Some of these results are doubtful; see the notes after them.", "structure": {"cell": {"a": 7.623, "c": 5.521}, "sites": [["K", "2a", 0, 0, 0], ["K", "4h", 0.1919, 0.6919, 0.5], ["Si", "2d", 0, 0.5, 0], ["F", "2b", 0, 0, 0.5], ["F", "4g", 0.1567, 0.6567, 0], ["F", "8k", 0.3899, 0.8899, 0.2191]], "relaxed_in": "r²SCAN", "starting_structure": "a calculated one from the Materials Project"}, "values": {"net_doping_per_cm3": [1e+18, 1e+19, 1e+20, 1e+21], "seebeck_coefficient_microvolt_per_K": {"300 K": [854, 656, 457, 258], "600 K": [884, 686, 487, 287], "900 K": [897, 698, 500, 300]}, "seebeck_coefficient_with_scattering_by_density_of_states_microvolt_per_K": {"300 K": [841, 643, 445, 252], "600 K": [892, 693, 495, 296], "900 K": [905, 706, 508, 308]}, "seebeck_coefficient_by_axis_microvolt_per_K": {"a": {"300 K": [835, 636, 438, 237], "600 K": [861, 662, 464, 263], "900 K": [876, 678, 479, 279]}, "c": {"300 K": [914, 716, 517, 316], "600 K": [924, 726, 527, 326], "900 K": [924, 726, 527, 326]}}, "conductivity_over_relaxation_time_1e18_per_ohm_m_s": {"300 K": [0.0024, 0.024, 0.24, 2.3], "600 K": [0.0018, 0.018, 0.18, 1.7], "900 K": [0.0014, 0.014, 0.14, 1.3]}, "conductivity_over_relaxation_time_by_axis_1e18_per_ohm_m_s": {"a": {"300 K": [0.0027, 0.027, 0.27, 2.6], "600 K": [0.0017, 0.017, 0.17, 1.6], "900 K": [0.0012, 0.012, 0.12, 1.1]}, "c": {"300 K": [0.0017, 0.017, 0.17, 1.8], "600 K": [0.0019, 0.019, 0.19, 2.0], "900 K": [0.0018, 0.018, 0.18, 1.8]}}, "fermi_level_below_the_valence_band_top_eV": {"300 K": [-0.2, -0.14, -0.08, -0.02], "600 K": [-0.45, -0.33, -0.21, -0.09], "900 K": [-0.71, -0.53, -0.35, -0.17]}, "conductivity_mass_in_electron_masses": {"300 K": [12, 12, 12, 12], "600 K": [16, 16, 16, 16], "900 K": [20, 20, 21, 21]}, "seebeck_mass_in_electron_masses": {"300 K": [16, 16, 16, 16], "600 K": [10, 10, 10, 9.9], "900 K": [7.6, 7.6, 7.5, 7.3]}, "highest_power_factor_over_relaxation_time_1e10_W_per_m_K2_s": {"300 K": 15, "600 K": 14, "900 K": 12}, "doping_at_that_power_factor_per_cm3": {"300 K": 1e+21, "600 K": 1e+21, "900 K": 1e+21}, "seebeck_coefficient_at_that_power_factor_microvolt_per_K": {"300 K": 258, "600 K": 287, "900 K": 300}, "gap_of_these_bands_eV": 7.14}, "ground_state": {"method": "r²SCAN", "program": "dft", "energy_above_hull_meV_per_atom": 0, "magnetic_order": "none"}, "notes_on_the_results": {"notes": ["The holes are so heavy that they may hop rather than move in bands, which the calculation assumes.", "The bands have a gap of 7.14 eV, against a gap of 7.16 eV without spin–orbit coupling.", "Within 0.3 eV of their top, the valence bands have maxima at Γ (one valley, shared by 2 bands), at M (one valley, 0.02 eV lower), at Γ (one valley, 0.05 eV lower), at M (one valley, 0.06 eV lower) and further off at other points. Valleys with a barrier of under 15 meV between them count as one.", "The highest power factor is sought among the dopings of 10¹⁷ to 10²¹ per cm³ that give the coefficient the carriers' own sign, and leave the Fermi level within 0.5 eV of the gap. At 300, 600 and 900 K it is still rising at one of those limits."]}, "run_times": {"this_property": ["r²SCAN+SOC single point with band energies, 2 runs (22 atoms, 36 k-points): 32 s (bands at 24 k-points) and 40 s (bands at 45 k-points) on 16 vCPUs (Intel Xeon).", "BoltzTraP2, band interpolation and Boltzmann transport (22 atoms, 7 bands, 41 irreducible k-points): 2 s on 4 vCPUs (AMD EPYC).", "BoltzTraP2, band interpolation and search for valleys (22 atoms, 7 bands, 41 irreducible k-points): 1 s on 4 vCPUs (AMD EPYC).", "Together these used 19 vCPU-minutes."]}}